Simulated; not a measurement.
{"formula": "PdPtTeO6", "space_group": "P-31c", "property": "phonon spectrum", "method": {"name": "harmonic phonons by finite displacements in r²SCAN", "program": "The DFT code for the forces and phonopy 4.13 for the interpolation, with our own scripts for the force constants and sums", "known_error": "In our tests of r²SCAN on magnetic insulators, mostly with a U, the highest optical frequency at Γ, without any longitudinal shift, was typically 1% from the measured one and at worst 35% (17 crystals), and the entropy, which lacks the spins' part, up to 22% too low (4)."}, "notes": ["The force constants are from frozen waves at 4 distinct wavevectors, on a superlattice that is at least 10 Å across.", "The LO–TO splitting is from Born charges and ε∞ found by perturbation theory with PBEsol+U, on the crystal as relaxed in PBEsol+U, with a U of 3.5 eV on Pd, so the longitudinal modes and the highest frequency are less sure than the rest.", "The optical frequencies at Γ are without the shift of the longitudinal modes.", "The sums over the modes are given whether or not the crystal survives to each temperature, and leave out anharmonicity, thermal expansion and the spins' part.", "An instability between the calculated wavevectors could be missed, as could a weak one to a uniform strain.", "The Debye temperature is that of a Debye spectrum with the same mean frequency, and can lie far from the usual one, which rests on the sound waves.", "The dispersion's lines are in the reciprocal axes of the conventional cell, and run from Γ up to the wave that doubles the primitive cell. A point with * is interpolated, which is least sure for the lowest branches, and can make a real mode imaginary. At ζ = 0 the longitudinal modes have their shift for that direction.", "The values leave out spin–orbit coupling.", "The remaining notes are on the crystal's structure and ground state.", "r²SCAN can choose the wrong magnetic order, or give one to a crystal that really has none."], "caution": "The crystal's structure or ground state is in some doubt; see the notes after the results.", "structure": {"cell": {"a": 5.194, "c": 9.192}, "sites": [["Pd", "2b", 0, 0, 0], ["Pt", "2c", "1/3", "2/3", 0.25], ["Te", "2d", "2/3", "1/3", 0.25], ["O", "12i", 0.008, 0.3622, 0.6345]], "relaxed_in": "r²SCAN", "starting_structure": "a calculated one from the Alexandria database"}, "values": {"has_imaginary_modes": false, "highest_frequency_cm-1": 664, "optical_frequencies_at_gamma_cm-1": [77, 77, 108, 135, 141, 141, 164, 167, 174, 174, 180, 234, 234, 260, 260, 268, 288, 294, 294, 299, 299, 332, 332, 340, 355, 355, 363, 524, 524, 534, 534, 541, 557, 576, 576, 581, 581, 582, 590, 595, 595, 597, 598, 598, 628, 633, 644, 644, 646, 646, 648], "highest_longitudinal_frequency_at_gamma_cm-1": 650, "frequencies_at_zone_boundary_cm-1": {"A": [48, 48, 48, 48, 73, 73, 161, 161, 161, 161, 161, 161, 178, 178, 246, 246, 246, 246, 275, 275, 295, 295, 295, 295, 346, 346, 346, 346, 353, 353, 529, 529, 529, 529, 549, 549, 580, 580, 580, 580, 591, 591, 596, 596, 596, 596, 630, 630, 645, 645, 645, 645, 646, 646], "M": [83, 91, 101, 101, 112, 128, 131, 134, 140, 142, 148, 164, 180, 191, 207, 223, 225, 247, 263, 269, 273, 286, 298, 307, 319, 338, 344, 348, 363, 380, 527, 530, 542, 543, 549, 554, 576, 586, 588, 590, 594, 597, 601, 603, 605, 610, 611, 614, 619, 625, 645, 651, 656, 658], "L": [94, 94, 97, 97, 117, 117, 135, 135, 140, 140, 154, 154, 185, 185, 210, 210, 240, 240, 269, 269, 278, 278, 300, 300, 336, 336, 340, 340, 373, 373, 529, 529, 540, 540, 554, 554, 580, 580, 588, 588, 591, 591, 603, 603, 609, 609, 619, 619, 621, 621, 646, 646, 657, 657]}, "dispersion_cm-1": {"(ζ, 0, 0)": {"ζ = 0": [0, 0, 0, 77, 77, 108, 135, 141, 141, 164, 167, 174, 177, 180, 234, 234, 260, 260, 268, 288, 294, 299, 299, 300, 332, 334, 340, 355, 355, 363, 524, 524, 534, 541, 557, 562, 576, 576, 581, 582, 590, 595, 595, 597, 598, 598, 615, 628, 633, 644, 644, 646, 648, 650], "ζ = 1/4*": [47, 59, 89, 94, 111, 113, 134, 141, 144, 159, 159, 162, 165, 166, 226, 232, 247, 248, 269, 278, 282, 290, 305, 308, 321, 335, 340, 352, 362, 371, 527, 531, 538, 544, 548, 554, 578, 580, 581, 587, 589, 597, 597, 600, 604, 607, 613, 622, 626, 627, 645, 649, 655, 656], "ζ = 1/2": [83, 91, 101, 101, 112, 128, 131, 134, 140, 142, 148, 164, 180, 191, 207, 223, 225, 247, 263, 269, 273, 286, 298, 307, 319, 338, 344, 348, 363, 380, 527, 530, 542, 543, 549, 554, 576, 586, 588, 590, 594, 597, 601, 603, 605, 610, 611, 614, 619, 625, 645, 651, 656, 658]}, "(ζ, ζ, 0)": {"ζ = 0": [0, 0, 0, 77, 77, 108, 135, 141, 141, 164, 167, 174, 177, 180, 234, 234, 260, 260, 268, 288, 294, 299, 299, 300, 332, 334, 340, 355, 355, 363, 524, 524, 534, 541, 557, 562, 576, 576, 581, 582, 590, 595, 595, 597, 598, 598, 615, 628, 633, 644, 644, 646, 648, 650], "ζ = 1/3*": [100, 100, 118, 118, 121, 122, 131, 131, 136, 136, 152, 152, 188, 188, 206, 206, 214, 229, 275, 276, 276, 283, 303, 303, 334, 334, 341, 341, 365, 382, 525, 526, 544, 544, 549, 549, 583, 583, 585, 593, 594, 594, 598, 604, 604, 612, 615, 615, 622, 622, 649, 649, 654, 659], "ζ = 1/2": [83, 91, 101, 101, 112, 128, 131, 134, 140, 142, 148, 164, 180, 191, 207, 223, 225, 247, 263, 269, 273, 286, 298, 307, 319, 338, 344, 348, 363, 380, 527, 530, 542, 543, 549, 554, 576, 586, 588, 590, 594, 597, 601, 603, 605, 610, 611, 614, 619, 625, 645, 651, 656, 658]}, "(0, 0, ζ)": {"ζ = 0": [0, 0, 0, 77, 77, 108, 141, 141, 159, 164, 167, 174, 174, 181, 234, 234, 260, 260, 268, 288, 294, 294, 299, 299, 332, 332, 340, 355, 355, 363, 524, 524, 534, 534, 541, 563, 576, 576, 581, 581, 582, 595, 595, 597, 598, 598, 628, 633, 640, 644, 644, 646, 646, 648], "ζ = 1/4*": [25, 25, 38, 68, 68, 98, 148, 148, 160, 162, 171, 171, 173, 180, 237, 237, 255, 255, 270, 283, 294, 294, 297, 297, 337, 337, 344, 352, 352, 360, 525, 525, 532, 532, 543, 558, 578, 578, 581, 581, 586, 595, 595, 595, 597, 597, 628, 631, 642, 645, 645, 646, 646, 647], "ζ = 1/2": [48, 48, 48, 48, 73, 73, 161, 161, 161, 161, 161, 161, 178, 178, 246, 246, 246, 246, 275, 275, 295, 295, 295, 295, 346, 346, 346, 346, 353, 353, 529, 529, 529, 529, 549, 549, 580, 580, 580, 580, 591, 591, 596, 596, 596, 596, 630, 630, 645, 645, 645, 645, 646, 646]}}, "density_of_states": {"bin_width_cm-1": 40, "percent_of_modes": [0, 2, 6, 12, 5, 5, 7, 7, 7, 3, 0, 0, 0, 11, 13, 13, 7]}, "mean_frequency_cm-1": 385, "mean_frequency_by_element_cm-1": {"Pd": 152, "Pt": 203, "Te": 246, "O": 477}, "debye_temperature_of_the_mean_frequency_K": 739, "widest_gap_cm-1": 136, "branch_groups": [{"branches": 14, "range_cm-1": [0, 192], "kinetic_energy_percent": {"Pd": 40, "Pt": 28, "Te": 18, "O": 14}}, {"branches": 16, "range_cm-1": [199, 385], "kinetic_energy_percent": {"O": 72, "Te": 17}}, {"branches": 6, "range_cm-1": [521, 563], "kinetic_energy_percent": {"O": 94}}, {"branches": 18, "range_cm-1": [576, 664], "kinetic_energy_percent": {"O": 95}}], "zero_point_energy_meV_per_atom": 71.6, "vibrational_free_energy_meV_per_atom": {"50 K": 71, "100 K": 70, "200 K": 62, "298 K": 47, "600 K": -35, "1000 K": -197}, "vibrational_entropy_J_per_K_mol_atoms": {"50 K": 1.1, "100 K": 4.4, "200 K": 11.6, "298 K": 18.0, "600 K": 32.7, "1000 K": 44.8}, "isochoric_heat_capacity_J_per_K_mol_atoms": {"50 K": 2.6, "100 K": 7.1, "200 K": 14.1, "298 K": 18.3, "600 K": 22.9, "1000 K": 24.2}, "isochoric_specific_heat_at_298_K_J_per_g_K": 0.314, "mean_on_site_force_constant_N_per_m": {"Pd": 162, "Pt": 718, "Te": 630, "O": 240}, "rms_displacement_along_one_axis_at_298_K_Å": {"Pd": 0.065, "Pt": 0.054, "Te": 0.056, "O": 0.077}, "rms_displacement_along_one_axis_at_0_K_Å": {"Pd": 0.034, "Pt": 0.025, "Te": 0.028, "O": 0.053}, "rms_displacement_by_axis_at_298_K_Å": {"Pd": {"c": 0.069, "perpendicular to c": 0.064}, "Pt": {"c": 0.064, "perpendicular to c": 0.049}, "Te": {"c": 0.065, "perpendicular to c": 0.051}, "O": {"c": 0.083, "perpendicular to c": 0.073}}}, "ground_state": {"method": "r²SCAN", "program": "dft", "energy_above_hull_meV_per_atom": 16, "magnetic_order": "antiferromagnetic"}, "notes_on_the_results": {"notes": ["The zone's boundary is listed only where a wave doubles the cell. The softest mode there has 41% of its kinetic energy on Pt, 26% on Te, 19% on O and 15% on Pd, and moves the atoms mostly perpendicular to c.", "The forces are those of its calculated antiferromagnetic order at 0 K.", "The remaining notes are on the crystal's structure and ground state.", "Without a U, the gap in r²SCAN of a compound with moments on an open d shell can be several times too narrow."]}, "run_times": {"this_property": ["r²SCAN single point, 48 runs (spin-polarised): from 14 s (18 atoms, 144 k-points) to 90 s (36 atoms, 72 k-points) on 16 vCPUs (AMD EPYC), summing to 43 min.", "PBEsol+U single point (18 atoms, 48 k-points, spin-polarised): 12 s on 4 vCPUs (AMD EPYC).", "PBEsol+U single point (18 atoms, 196 k-points, spin-polarised): 11 s on 16 vCPUs (AMD EPYC).", "PBEsol+U relaxation (18 atoms, 48 k-points, spin-polarised, 6 steps): 10 s on 16 vCPUs (AMD EPYC).", "PBEsol+U single point with band energies, 3 runs (18 atoms, 196 k-points, spin-polarised): from 9 s (bands at 21 k-points) to 17 s (bands at 74 k-points) on 16 vCPUs (AMD EPYC), summing to 39 s.", "PBEsol+U DFPT permittivity and Born charges with their ground state (18 atoms, 144 k-points, further k-points of its own for the field's response, spin-polarised): 51 s on 16 vCPUs (AMD EPYC).", "phonopy, phonon spectrum and thermal properties from given force constants (18 atoms): 7 s on 4 vCPUs (AMD EPYC).", "phonopy, phonon density of states from given force constants (18 atoms): 4 s on 4 vCPUs (AMD EPYC).", "phonopy, phonon dispersion from given force constants (18 atoms): 2 s on 4 vCPUs (AMD EPYC).", "Together these used 12 vCPU-hours."]}}